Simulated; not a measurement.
{"formula": "CaSi(PO4)2", "space_group": "C2/m", "property": "refractive index and optical absorption", "method": {"name": "r²SCAN by independent particles, moved to HSE06's gap, without excitons, local fields, phonons or spin–orbit coupling", "program": "dft", "known_error": "In our tests on 54 crystals with direct gaps over 1.2 eV, it missed the refractive index measured below the gap by 3% on average, while Abbe numbers were about a quarter too high, and absorption near the edge was often only half the measured."}, "notes": ["The onsets share the error of HSE06's gap. In our tests on 19 crystals other than halides to which it gave over 6 eV, HSE06 missed the measured gap, mostly an edge of absorption, by 0.65 eV on average, and was usually too narrow.", "Coordinates of k are in the reciprocal axes of the conventional cell.", "The remaining notes are on the crystal's structure and ground state.", "The gap in r²SCAN is typically 20 to 30% too narrow, by our tests."], "values": {"refractive_index_at_long_wavelengths": 1.64, "electronic_permittivity": 2.7, "refractive_index_at_589_nm": 1.65, "refractive_index_at_589_nm_by_polarisation": {"along b": 1.64, "perpendicular to the bc plane": 1.64, "along c": 1.67}, "birefringence_at_long_wavelengths": 0.029, "birefringence_at_589_nm": 0.03, "abbe_number": 87, "onset_of_direct_absorption_at_1_per_μm_eV": 8.18, "onset_above_band_gap_eV": 0.63, "onset_of_direct_absorption_at_10_per_μm_eV": 9.02, "direct_absorption_at_589_nm_per_μm": 0, "efficiency_of_an_ideal_solar_cell_0.5_μm_thick_by_direct_absorption_percent": 0.0}, "structure": {"cell": {"a": 7.652, "b": 4.995, "c": 6.903, "beta": 93.08}, "sites": [["Ca", "2a", 0, 0, 0], ["Si", "2c", 0, 0, 0.5], ["P", "4i", 0.3628, 0, 0.7119], ["O", "4i", 0.2223, 0, 0.5475], ["O", "4i", 0.3015, 0, 0.9148], ["O", "8j", 0.0217, 0.2465, 0.313]], "relaxed_in": "r²SCAN", "starting_structure": "a calculated one from the Open Quantum Materials Database"}, "ground_state": {"method": "r²SCAN", "program": "dft", "energy_above_hull_meV_per_atom": 17, "magnetic_order": "none"}, "notes_on_the_results": {"notes": ["Every transition is moved up by 1.19 eV, which makes the least direct gap 7.86 eV, as in HSE06. The band gap in HSE06 is 7.55 eV, and without phonons nothing is absorbed between the two.", "The transition across r²SCAN's least direct gap, at a point near k = (0, 0, 0.07), is weak: its Kane energy 2|p|²/m is 0.27 eV, as a mean over polarisations. The first transition at that point whose mean Kane energy is 1 eV or more lies 1.53 eV higher.", "Direct absorption that is under 1 per μm, but can still matter in a thick piece, begins at the least direct gap of 7.86 eV.", "Some polarisation reaches 1 per μm at 7.93 eV, and at 8.81 eV all of them do, a spread of 0.88 eV. The first polarisation lies along b and the last along c, 90° apart.", "Up to 15 eV, the mean ε₂, smoothed, has a peak of 3.9 at 12.9 eV."]}, "run_times": {"this_property": ["HSE06 single point with band energies (12 atoms, 48 k-points, bands at 3 k-points): 14 s on 16 vCPUs (AMD EPYC).", "r²SCAN single point with independent-particle optics, 2 runs (12 atoms, 128 k-points): 13 s (1 k-point for the optics, 30 empty bands) and 6.5 min (41 empty bands) on 4 vCPUs (AMD EPYC).", "Together these used 31 vCPU-minutes."]}}